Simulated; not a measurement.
{"formula": "LaSbO4", "space_group": "P2_1/c", "property": "surface energy and band edges", "of": {"face": "(1 0 0)", "termination": "O, with La at 0.35 Å beneath it as cut"}, "method": {"name": "r²SCAN on a slab, with HSE06 for the band edges that are marked so", "program": "our DFT code", "known_error": "In our tests on ten faces, ionisation energies were on average 0.4 eV off in HSE06 and 0.8 in r²SCAN, and up to 1.1 and 1.7 too low (MgO), and seven faces' affinities 0.3 and 0.4 eV off on average, and up to 0.9 and 1.2; the surface energy is untested."}, "notes": ["The cut breaks 17.2 La–O (2.48 to 3.22 Å) bonds per nm², for the two new faces together.", "The slab is bare and stoichiometric. A learned potential (PET-OMat) chose its cut and starting positions, from which r²SCAN relaxed it, with its middle held. A reconstruction may have been missed.", "The values leave out spin–orbit coupling.", "The remaining notes are on the crystal's structure and ground state.", "The gap in r²SCAN is typically 20 to 30% too narrow, by our tests."], "caution": "The crystal's structure or ground state is in some doubt; see the notes after the results.", "structure": {"cell": {"a": 5.421, "b": 5.095, "c": 13.672, "beta": 109.52}, "sites": [["La", "4e", 0.1553, 0.1994, 0.1638], ["Sb", "4e", 0.4189, 0.2485, 0.4306], ["O", "4e", 0.0877, 0.1244, 0.333], ["O", "4e", 0.2563, 0.5638, 0.4722], ["O", "4e", 0.3632, 0.0714, 0.5552], ["O", "4e", 0.4948, 0.1045, 0.8136]], "relaxed_in": "r²SCAN", "starting_structure": "a calculated one from the Materials Project", "slab": {"atoms": 96, "thickness_A": 20.4, "surface_cell": {"a": 5.09, "b": 13.67, "gamma": 90.0}}}, "values": {"surface_energy_J_per_m2": 1.05, "ionisation_energy_eV": 5.82, "electron_affinity_eV": 1.94, "ionisation_energy_hse06_eV": 6.57, "electron_affinity_hse06_eV": 1.61, "gap_at_face_eV": 3.89, "tensile_surface_stress_averaged_over_directions_N_per_m": 0.0, "outer_atoms_move_out_from_slab_middle_A": {"O": -0.05}}, "ground_state": {"method": "r²SCAN", "program": "our DFT code", "energy_above_hull_meV_per_atom": 0, "magnetic_order": "none"}, "notes_on_the_results": {"notes": ["The remaining notes are on the crystal's structure and ground state.", "Only estimates put some other structures of this formula higher, so one may still be lower. They rest partly on a stored DFT result in ABINIT's r²SCAN, shifted by a fit to the scale of our DFT code's r²SCAN, and partly on a structure that a learned potential relaxed, and DFT didn't."]}, "run_times": {"this_property": ["The learned potential PET-OMat, first guess at the structure, which DFT may not use (24 atoms): 15 s on 4 vCPUs (AMD EPYC).", "The learned potential PET-OMat, screening and relaxations of candidate slabs, 3 runs (at most 128 atoms): from 61 s (1 face) to 9.5 min (13 faces) on 16 vCPUs, summing to 14 min.", "Our DFT code, r²SCAN relaxation in a fixed cell, 7 runs (cell with vacuum): from 17 s (24 atoms, 12 k-points, 7 steps) to 97 s (120 atoms, 6 k-points, 6 steps) on 16 vCPUs (AMD EPYC), summing to 6.7 min.", "Our DFT code, r²SCAN single point, 8 runs (cell with vacuum): from 18 s (72 atoms, 2 k-points) to 58 s (120 atoms, 6 k-points) on 16 vCPUs (AMD EPYC), summing to 4.3 min.", "Our DFT code, r²SCAN single point, 5 runs (24 atoms): from 16 s (40 k-points) to 25 s (16 k-points, cell with vacuum) on 4 vCPUs (AMD EPYC), summing to 97 s.", "Our DFT code, r²SCAN single point with band energies, 3 runs (cell with vacuum): from 54 s (48 atoms, 16 k-points, bands at 28 k-points) to 2.9 min (120 atoms, 6 k-points, bands at 17 k-points) on 16 vCPUs (AMD EPYC), summing to 5.8 min.", "Our DFT code, r²SCAN single point with band energies (24 atoms, 18 k-points, bands at 1 k-point): 12 s on 4 vCPUs (AMD EPYC).", "Our DFT code, HSE06 single point (24 atoms, 18 k-points): 17 s on 16 vCPUs (AMD EPYC).", "Our DFT code, HSE06 single point, 3 runs (cell with vacuum): from 24 s (24 atoms, 9 k-points) to 1.7 min (72 atoms, 3 k-points) on 16 vCPUs (AMD EPYC), summing to 3.6 min.", "Together these used 9.4 vCPU-hours.", "These runs were for 4 cuts of its faces together."]}}